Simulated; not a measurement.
{"property": "capture of carriers at a defect's level", "host": "wurtzite AlN", "formula": "AlN", "space_group": "P6_3mc", "defect": "a vacancy of N next to an interstitial H", "symbol": "v_N–H_i", "level": "(0/-1)", "series": ["Capture at the levels of v_N–H_i in wurtzite AlN", "Capture at the (0/-1) level of v_N in wurtzite AlN, alone and with a neighbouring defect", "Capture at the (0/-1) level of H_i in wurtzite AlN, alone and with a neighbouring defect"], "method": "Every value is calculated by DFT, and not measured, in our plane-wave PAW DFT code. Each is under its method's name: the screened hybrid HSE06; DD-r²SCAN, which is r²SCAN with a share of 1/ε∞ = 0.236 of unscreened exact exchange; the middle-range hybrid HISS; or plain r²SCAN, whose gap is too narrow. The cell has 160 sites, on r²SCAN's lattice, with one mean-value k-point and smooth cutoffs centred on 480 eV (HSE06 and HISS) and 510 eV (DD-r²SCAN and r²SCAN). Each charge's start came from a search of many sites, shapes and spins in r²SCAN and HSE06, on an earlier build. HSE06 relaxed those starts. To find two states that a downhill path joins, one charge's structure is then given the other charge and relaxed. Each method relaxed both states at those spins, and followed each along the line through the minima, with closed shells kept unpolarised. Lower electronic states were searched for at both minima's structures, and not at the other points. The points take a looser SCF tolerance than the default, which moved a test's energy by under 0.2 meV. Where the carrier leaves its orbital on the defect, the difference of the two curves is extended as a straight line. Levels have Kumagai and Oba's correction (Phys. Rev. B 89, 195205), and count from that method's own band edges. The ions beyond the cell are added, as a second vibration that a point charge displaces, to the relaxation energies, Huang–Rhys factors, light, barriers and cross-sections. Cross-sections follow Alkauskas, Yan and Van de Walle (Phys. Rev. B 90, 075202), on each method's anharmonic curves. All take HSE06's electron–phonon coupling with the bands within 26 meV of the edge, uncorrected for the cell's charge, and a point charge's Sommerfeld factor at HSE06's harmonic mean mass. That analysis is by our own code. There is no spin–orbit coupling, dispersion term, vibrational entropy or narrowing of the gap by vibrations.", "lab_check": {"result": "This kind missed most of the marks that were set before it was compared with measurements. Only its levels passed. The figures are HSE06's, mostly for Si, Ge and GaN, and no gate oxide or silicon nitride was checked.", "levels": "Passed in HSE06 and DD-r²SCAN, and missed in the other two. 55 of 57 were found, and missed by 0.13 eV on average (10% of the gap), and by up to 0.67. DD-r²SCAN's missed by 0.13, HISS's by 0.18 and r²SCAN's by 0.28. Differences within a host missed by 0.14 eV, which is 90% of their mean size, though those over 0.2 eV had the right sign in 93% of pairs. The only three in oxides (Ga₂O₃ and ZnO) were all about 0.4 eV too shallow (34 to 71% of their depth). HSE06's gaps of GaN and AlN are 8% too narrow, and the other hybrids' 5 to 16% too wide. Oxides' gaps may be further off.", "relaxation_energies": "Missed. 20 were too large by 0.17 eV on average (53% of the measured mean), as an offset and not a factor, and the other hybrids' were larger still. In GaN about 0.07 eV of that comes from how the measured ones are defined. Changes within a host were good to 28%, and those over 0.1 eV had the right sign in 96% of pairs. Ten phonon energies were 37% too low, largely as they leave out the ions beyond the cell.", "light": "Missed. All 16 energies were too low, by 0.45 eV on average (17%; DD-r²SCAN's missed by 12% and HISS's by 11%) and by up to 1.3 in ZnO, though changes over 0.2 eV within a host all had the right sign. Ten widths in GaN were within 11% on average, but their order was unreliable.", "cross_sections": "Missed badly. 30 of 44 got a value. The 16 that release under three times their relaxation energy were off by a median factor of 10, and by up to 10⁵. The other 14 were off by a median factor of about 6,000, and by up to 10¹⁰ or more, nearly all too low, as were all 7 at attractive centres.", "barriers": "Missed. The cross-sections' own had a value for only 11, which missed by 0.02 eV on average, or as much as their size. Of the 16 classical barriers on the curves, 8 were under 0.1 eV, and the rest were 0.12 to 2.3 eV. So a high barrier or a small cross-section here doesn't show that the real capture is slow."}, "known_error": "A random sample, of 69 levels of 25 defects, was repeated in HSE06 in a cell about twice as large, at one k-point. In gaps over 2 eV the levels moved by 0.3% of the gap on average, the relaxation energies by 1.5% of their mean and the barriers by 5% of theirs. In narrower gaps those were 1.3%, 7% and 27%, the last mostly in a few cases. Cross-sections typically moved under twofold, but at worst by over 10⁵ (in Ge). By the later, fuller set of those repeats, about one in nine distances between the minima, and one in seven Huang–Rhys factors, moved by 10% or more. Searching 26 crossings in all coordinates changed their barriers by about 20% of their mean, and lowered 5 by over 0.1 eV. In a small cell, VASP's HSE06 repeated 172 sums of the two relaxation energies to 0.3% of their mean in the wider gaps, and to 0.5% in the narrower. In one more it ended in another electronic state, and was 55% higher. A barrier that rests on an extended curve is rough. Searching 61 defects again, with three times the random moves, found a lower state at 7 of their 183 stable charges (4%).", "definitions": "Q is the mass-weighted distance along the straight line from the higher charge's minimum (x = 0) to the lower's (x = 1). A charge's relaxation energy is its energy at the other's structure above its own minimum. Its phonon energy is from the cell's curvature along Q about that minimum, and its Huang–Rhys factor counts the phonons in its relaxation. A barrier on the curves is the least classical energy at which the two states meet, with the carrier at its band's edge. Tunnelling or a crossing off the line can make a real activation energy far lower, and a repulsive centre's field adds to it. Marcus's is (released − λ)²/4λ, for the mean relaxation energy λ, where the two are within twofold. A capture is inverted if it releases more than the final charge's relaxation energy. Light's energies are vertical ones, between the level and that band's edge. They're given where they lie in the gap and both charges keep the carrier on the defect, and don't show that it glows. A width is at half height, for a Gaussian. It takes one vibration along the line for all those in the cell, and so is narrower than they would give wherever soft and stiff ones both take part. A cross-section is for direct capture by many phonons alone, into one final structure, and is the coefficient over √(3kT/m), with the density-of-states mass. It leaves out capture through excited or hydrogen-like states, other vibrations, Auger capture and light, so a real one can be far larger. The carrier is taken to be in its band, though many oxides trap holes by themselves. A host's atom between the sites, with an empty site beside it, has sometimes just swung aside by about 1 Å, with its bonds whole. A small v is a vacancy.", "band_gap_eV": {"HSE06": 5.59, "DD-r²SCAN": 6.65, "HISS": 6.62, "r²SCAN": 4.91}, "level_above_valence_band_eV": {"HSE06": 4.75, "DD-r²SCAN": 5.27, "HISS": 5.35, "r²SCAN": 4.14}, "distance_between_the_minima_u½Å": {"HSE06": 1.72, "DD-r²SCAN": 1.74, "HISS": 1.76, "r²SCAN": 1.7}, "longest_move_of_an_atom_Å": {"HSE06": 0.13, "DD-r²SCAN": 0.14, "HISS": 0.14, "r²SCAN": 0.13}, "part_of_each_relaxation_energy_from_ions_beyond_the_cell_eV": 0.2, "states": [{"charge": 0, "net_spin_μB": 0, "structure_in_HSE06": "One H lies between the sites, with 2 Al at 1.64 Å. A 4-fold site of N is empty, 1.75 Å from the H.", "relaxation_energy_eV": {"HSE06": 0.9, "DD-r²SCAN": 0.96, "HISS": 0.99, "r²SCAN": 0.89}, "phonon_energy_meV": {"HSE06": 44, "DD-r²SCAN": 45, "HISS": 46, "r²SCAN": 44}, "Huang_Rhys_factor": {"HSE06": 18.0, "DD-r²SCAN": 19.0, "HISS": 19.0, "r²SCAN": 17.0}}, {"charge": -1, "net_spin_μB": 1, "structure_in_HSE06": "One H lies between the sites, with 2 Al at 1.64 Å. A 4-fold site of N is empty, 1.85 Å from the H.", "relaxation_energy_eV": {"HSE06": 0.87, "DD-r²SCAN": 0.94, "HISS": 0.96, "r²SCAN": 0.87}, "phonon_energy_meV": {"HSE06": 46, "DD-r²SCAN": 47, "HISS": 47, "r²SCAN": 46}, "Huang_Rhys_factor": {"HSE06": 17.0, "DD-r²SCAN": 18.0, "HISS": 18.0, "r²SCAN": 16.0}}], "electron_capture": {"reaction": "v_N–H_i(0) + e⁻ → v_N–H_i(-1)", "centre": "neutral", "energy_released_eV": {"HSE06": 0.84, "DD-r²SCAN": 1.38, "HISS": 1.27, "r²SCAN": 0.77}, "barrier_rests_on_an_extended_curve_in": "DD-r²SCAN and HISS", "barrier_on_the_curves_eV": {"HSE06": 0.0, "DD-r²SCAN": 0.05, "HISS": 0.03, "r²SCAN": 0.0}, "Marcus's_barrier_eV": {"HSE06": 0.0, "DD-r²SCAN": 0.05, "HISS": 0.02, "r²SCAN": 0.0}, "emitted_light_eV": {"DD-r²SCAN": 0.44, "HISS": 0.31}, "absorbed_light_that_frees_the_carrier_eV": {"HSE06": 1.75, "DD-r²SCAN": 2.34, "HISS": 2.26, "r²SCAN": 1.66}, "direct_multiphonon_cross_section_at_300_K_cm²": {"HSE06": 4.4e-16, "DD-r²SCAN": 1.5e-16, "HISS": 2.7e-16, "r²SCAN": 3.9e-16}, "its_range_among_the_hybrids_in_decades": 0.5, "in_HSE06": {"coupling_eV_per_u½Å": 0.011, "coupling_taken_at": "v_N–H_i(-1)", "Sommerfeld_factor_at_300_K": 1.0, "coefficient_at_300_K_cm³_per_s": 9.4e-09, "cross_section_cm²": {"150 K": 6.9e-16, "450 K": 3.2e-16}, "its_activation_energy_near_300_K_eV": -0.02}}, "hole_capture": {"reaction": "v_N–H_i(-1) + h⁺ → v_N–H_i(0)", "centre": "attractive", "energy_released_eV": {"HSE06": 4.75, "DD-r²SCAN": 5.27, "HISS": 5.35, "r²SCAN": 4.14}, "barrier_on_the_curves_eV": {"HSE06": "over 2.5", "DD-r²SCAN": "over 2.5", "HISS": "over 2.5", "r²SCAN": "over 2.5"}, "Marcus's_barrier_eV": {"HSE06": "over 2.5", "DD-r²SCAN": "over 2.5", "HISS": "over 2.5", "r²SCAN": "over 2.5"}, "emitted_light_eV": {"HSE06": 3.85, "DD-r²SCAN": 4.31, "HISS": 4.36, "r²SCAN": 3.24}, "its_width_at_0_K_eV": {"HSE06": 0.55, "DD-r²SCAN": 0.56, "HISS": 0.57, "r²SCAN": 0.54}, "absorbed_light_that_frees_the_carrier_eV": {"DD-r²SCAN": 6.21, "HISS": 6.31}, "doubts_on_the_cross_section": "In HSE06 the capture releases over three times its relaxation energy, where one vibration gives far too little, and other routes usually take over. An attractive centre often captures much faster through its hydrogen-like states.", "direct_multiphonon_cross_section_at_300_K_cm²": {"HSE06": "under 1e-24", "DD-r²SCAN": "under 1e-24", "HISS": "under 1e-24", "r²SCAN": "under 1e-24"}, "in_HSE06": {"coupling_eV_per_u½Å": 0.0019, "coupling_taken_at": "v_N–H_i(0)", "Sommerfeld_factor_at_300_K": 16.0}}, "agreement_between_methods": {"the_level_lies": {"in the gap's upper half": "HSE06, DD-r²SCAN, HISS and r²SCAN"}, "the_lower_barrier_on_the_curves_is": {"the electron's": "HSE06, DD-r²SCAN, HISS and r²SCAN"}, "the_electron's_capture_is": {"not inverted": "HSE06 and r²SCAN", "inverted": "DD-r²SCAN and HISS"}, "the_hole's_capture_is": {"inverted": "HSE06, DD-r²SCAN, HISS and r²SCAN"}, "range_of_λ_among_the_hybrids_as_percent_of_its_mean": 9}, "atoms_in_HSE06": {"orbital_that_takes_the_carrier": "By Löwdin's projections at x = 0.5 and one k-point, which can make like atoms differ, it has 19% on Al4 (mostly p), 17% on Al3 (mostly p), 12% on Al2 (mostly p), 9% on Al1 (mostly p) and 5% on N6 (mostly p), and 5% on the half of the atoms that is furthest from the defect.", "bonds_and_near_distances_that_change_most_Å_from_0_to_-1": ["Al3–Al2 3.161 → 2.940", "Al1–Al4 3.152 → 2.941", "Al2–Al1 3.070 → 2.914", "N1–Al2 1.887 → 1.958", "Al1–N3 1.903 → 1.965", "N8–Al3 1.882 → 1.938", "Al7–N6 1.912 → 1.867", "N7–Al4 1.874 → 1.916", "Al6–N5 1.903 → 1.866"], "shortest_distances_between_a_vacancy's_neighbours_Å": ["Al–Al 3.07 → 2.91 (3.11 in the perfect crystal)", "Al–Al 3.00 → 3.07 (3.07 in the perfect crystal)", "Al–Al 3.15 → 2.94 (3.07 in the perfect crystal)", "Al–Al 3.16 → 2.94 (3.11 in the perfect crystal)", "Al–Al 3.15 → 3.08 (3.07 in the perfect crystal)", "Al–Al 3.17 → 3.07 (3.11 in the perfect crystal)"], "columns": "atom | place at x = 0, in Å from the defect's middle | move to x = 1, in Å | moments at x = 0 and 1, in μB | Bader charges likewise", "nearest_atoms": ["H1 | -0.63 -0.37 0.48 | -0.07 -0.03 0.07 | 0.00 0.01 | -0.95 -0.94", "Al1 | 0.55 -1.46 0.15 | -0.01 0.09 -0.09 | 0.00 0.11 | 2.40 2.31", "Al2 | -0.98 1.20 0.15 | 0.13 -0.01 0.02 | 0.00 0.13 | 2.39 2.29", "Al3 | 2.17 1.26 0.04 | -0.09 0.03 0.09 | 0.00 0.14 | 1.70 1.54", "Al4 | 0.67 0.39 -2.40 | -0.04 -0.10 0.03 | 0.00 0.15 | 1.89 1.58", "Al5 | -2.42 -1.40 0.10 | 0.03 0.03 0.00 | 0.00 0.01 | 2.49 2.49", "N1 | -2.54 0.39 -0.53 | 0.03 0.03 0.01 | 0.00 0.01 | -2.47 -2.47", "N2 | -0.93 -2.40 -0.53 | -0.01 -0.02 -0.01 | 0.00 0.03 | -2.47 -2.48", "N3 | 0.66 -1.46 2.05 | 0.01 0.02 -0.03 | 0.00 0.00 | -2.47 -2.47", "N4 | -0.93 1.30 2.05 | -0.02 0.01 0.05 | 0.00 0.04 | -2.47 -2.49", "N5 | 2.16 1.25 1.96 | 0.05 0.03 0.09 | 0.00 0.05 | -2.48 -2.51", "N6 | 0.63 -1.41 -2.96 | 0.00 -0.07 -0.09 | 0.00 0.06 | -2.49 -2.51", "N7 | 2.21 1.28 -2.99 | -0.04 -0.03 0.02 | 0.00 0.00 | -2.49 -2.49", "N8 | 3.74 0.36 -0.50 | -0.05 0.02 0.03 | 0.00 0.00 | -2.49 -2.48", "Al6 | 3.73 0.36 2.58 | 0.02 0.00 0.03 | 0.00 0.01 | 2.48 2.48", "Al7 | 0.63 -1.42 -4.88 | 0.00 -0.02 -0.04 | 0.00 0.01 | 2.48 2.48"]}, "curves_in_HSE06": {"columns": "x | Q in u½Å | the cell's energy in eV above its own minimum, of v_N–H_i(0) | of v_N–H_i(-1). Brackets mark a point that the curve leaves out, as one charge's electrons are changing their state there or before it, and a dash one that wasn't obtained.", "points": ["-1.98 | -3.40 | 2.596 | –", "-1.45 | -2.48 | 1.396 | –", "-0.94 | -1.61 | 0.596 | –", "-0.45 | -0.77 | 0.137 | (1.136)", "0.00 | 0.00 | 0.000 | 0.672", "0.25 | 0.43 | 0.043 | 0.388", "0.50 | 0.86 | 0.174 | 0.176", "0.75 | 1.29 | 0.394 | 0.045", "1.00 | 1.72 | 0.704 | 0.000", "1.44 | 2.48 | 1.483 | 0.148", "1.89 | 3.24 | 2.561 | 0.610", "2.33 | 4.00 | 3.945 | 1.409", "2.79 | 4.79 | 5.699 | 2.609"]}, "host_crystal": {"primitive_cell_Å": ["3.1071 0.0000 0.0000", "-1.5536 2.6908 0.0000", "0.0000 0.0000 4.9789"], "supercell_matrix": [[-4, 0, 0], [1, -2, 2], [2, 5, 0]], "nearest_image_Å": 12.4, "means_over_directions_in_r²SCAN": {"optical_permittivity": 4.24, "static_permittivity": 8.23, "mean_longitudinal_optical_phonon_meV": 113}, "masses_of_one_band_and_valley_in_HSE06": {"electron": {"density_of_states": 0.3, "harmonic_mean": 0.3}, "hole": {"density_of_states": 1.6, "harmonic_mean": 0.64}}}, "run_times": ["HSE06 relaxation and search for lower electronic states in our DFT code, 3 runs (160 atoms): 18 to 20 s each on one H100.", "HSE06 in our DFT code: both charges' relaxations, the points of both curves, and the searches for lower electronic states (160 atoms): 95 s on one H100.", "HSE06 relaxation of the perfect supercell, and band edges in the primitive cell, in our DFT code (160 atoms): 16 s on one H200.", "HSE06 electron–phonon couplings with the band edges in our DFT code (160 atoms): 85 s on one H100.", "DD-r²SCAN in our DFT code: both charges' relaxations, the points of both curves, and the searches for lower electronic states (160 atoms): 136 s on one H100.", "DD-r²SCAN relaxation of the perfect supercell, and band edges in the primitive cell, in our DFT code (160 atoms): 17 s on one H200.", "HISS in our DFT code: both charges' relaxations, the points of both curves, and the searches for lower electronic states (160 atoms): 162 s on one H100.", "HISS relaxation of the perfect supercell, and band edges in the primitive cell, in our DFT code (160 atoms): 34 s on one H200.", "r²SCAN in our DFT code: both charges' relaxations, the points of both curves, and the searches for lower electronic states (160 atoms): 450 s on 32 vCPUs (AMD EPYC 9755).", "r²SCAN relaxation of the perfect supercell, and band edges in the primitive cell, in our DFT code (160 atoms): 12 s on one H200."]}